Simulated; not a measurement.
{"formula": "BaPdAg", "space_group": "C2/m", "property": "relaxed structure and formation energy", "method": {"name": "r²SCAN", "program": "dft", "known_error": "On alloys and other crystals with few anions or none in our tests, it missed measured formation enthalpies by 0.05 eV per atom and volumes by 1.5% on average. Its competing phases and elements may have used any of our builds. Put on one zero, their energies agreed within 0.13 meV per atom in nine of ten, but about one magnetic run in fifty ended in another state."}, "notes": ["A learned potential took the relaxation's first steps, and DFT finished it. No distortion of lower symmetry was looked for, except any that an order of spins or orbitals brings, so the crystal may be unstable against one.", "The hull is built from a list of measured and predicted phases of these elements, in the same method. Most of those were relaxed by a learned potential and then loosely by DFT, which in a few left the potential's cell as it was.", "In our tests the cohesive energies of 22 transition metals missed by 0.4 eV per atom on average, and a compound carries its elements' errors in proportion.", "The states at the Fermi level are averaged over about 0.1 eV.", "The formation energy is relative to bcc Ba, fcc Pd (ferromagnetic in r²SCAN, unlike the real metal; the moments lower that metal by about 10 meV per Pd atom) and fcc Ag.", "Our list of phases has no other structure of this formula, so none was compared."], "values": {"formation_energy_eV_per_atom": -0.396, "energy_above_hull_meV_per_atom": 73, "cohesive_energy_eV_per_atom": 3.4, "band_gap_eV": 0.0, "states_at_fermi_level_per_eV_per_atom": 0.43, "unenhanced_sommerfeld_coefficient_mJ_per_K2_per_mol_of_atoms": 1.02, "density_g_per_cm3": 7.23, "volume_Å3_per_atom": 26.9, "magnetic_order": "none", "dimensions_of_bonding": 3, "is_polar": false, "nearest_neighbours_Å": {"Pd–Ag": 2.76, "Ba–Pd": 3.06}, "neighbours": {"Ba": "5 Pd at 3.06 to 3.82 Å, 5 Ag (2 at 3.45, 2 at 3.48 and 1 at 3.52 Å) and 1 Ba at 3.85 Å", "Pd": "3 Ag (2 at 2.76 and 1 at 2.82 Å), 2 Pd at 2.78 Å and 5 Ba at 3.06 to 3.82 Å", "Ag": "3 Pd (2 at 2.76 and 1 at 2.82 Å), 1 Ag at 2.99 Å and 5 Ba (2 at 3.45, 2 at 3.48 and 1 at 3.52 Å)"}, "lowest_mixture_of_other_formulas": [{"formula": "BaAg2", "space_group": "P6/mmm", "share_of_atoms": 0.5, "formation_energy_eV_per_atom": -0.291, "structure_is_from": "the Materials Project"}, {"formula": "BaPd2", "space_group": "Fd-3m", "share_of_atoms": 0.5, "formation_energy_eV_per_atom": -0.648, "structure_is_from": "the Materials Project"}], "energy_above_that_mixture_meV_per_atom": 73}, "structure": {"cell": {"a": 12.082, "b": 4.696, "c": 5.922, "beta": 106.09}, "sites": [["Ba", "4i", 0.1149, 0, 0.2989], ["Pd", "4i", 0.2138, 0, 0.8752], ["Ag", "4i", 0.4033, 0, 0.2793]], "relaxed_in": "r²SCAN", "before_relaxation": {"source": "a calculated one from the Alexandria database", "space_group": "C2/m", "cell": {"a": 12.178, "b": 4.75, "c": 6.007, "beta": 106.16}, "sites": [["Ba", "4i", 0.1147, 0, 0.2997], ["Pd", "4i", 0.2151, 0, 0.8728], ["Ag", "4i", 0.403, 0, 0.2795]]}}, "notes_on_the_results": {"notes": ["The BaAg₂ in the mixture lies 7 meV per atom below a measured form, which is in space group Imma (COD 2009180).", "No lower state came from starting with parallel or opposed spins."]}, "run_times": {"relaxation_and_ground_state": ["The learned potential PET-MAD, first guess at the structure, which DFT may not use (6 atoms): 14 s on 4 vCPUs (AMD EPYC).", "r²SCAN single point, 9 runs (6 atoms): from 21 s (192 k-points, light settings) to 57 s (588 k-points) on 4 vCPUs (Intel Xeon), summing to 4.9 min.", "r²SCAN single point, 4 runs (12 atoms, spin-polarised, light settings): from 8 s to 14 s (both of those: 120 k-points) on 16 vCPUs, summing to 41 s.", "r²SCAN relaxation (6 atoms, 240 k-points, 5 steps): 9 s on 16 vCPUs (Intel Xeon).", "r²SCAN single point with band energies (6 atoms, 315 k-points, bands at 396 k-points): 10 s on 16 vCPUs (Intel Xeon).", "Together these used 36 vCPU-minutes."]}}